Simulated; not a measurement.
{"formula": "BiNiTeO6", "space_group": "P-31c", "property": "band gap", "method": {"name": "HSE06, without phonons or spin–orbit coupling", "program": "The DFT code, with its own PAW data", "known_error": "In our tests on 44 magnetic insulators of 3d metals, HSE06 missed the measured gap, mostly an edge of absorption, by 0.7 eV on average, and was usually too wide."}, "notes": ["Spin–orbit coupling, which is left out, may narrow or close this gap.", "In our tests on 266 insulators with bismuth, it took 0.45 eV off the gap in the median, and up to 1.7.", "HSE06 can hold up moments and open a false gap in a compound that is really a metal, as many with one d electron or a mixed valence are.", "HSE06 with spin–orbit coupling isn't set up here for magnets.", "The remaining notes are on the crystal's structure and ground state.", "r²SCAN+U can choose the wrong magnetic order, or give one to a crystal that really has none."], "caution": "The crystal's structure or ground state is in some doubt; see the notes after the results.", "values": {"band_gap_eV": 0.36, "gap_type": null, "least_direct_gap_eV": null, "band_gap_with_spin_orbit_eV": null, "sizes_of_the_largest_moments_within_atomic_spheres_μB": {"Ni": 1.2, "O": 0.1}}, "structure": {"cell": {"a": 5.146, "c": 9.828}, "sites": [["Bi", "2b", 0, 0, 0], ["Ni", "2c", "1/3", "2/3", 0.25], ["Te", "2d", "2/3", "1/3", 0.25], ["O", "12i", 0.0077, 0.3698, 0.6408]], "relaxed_in": "r²SCAN+U (U = 2.4 eV on Ni)", "starting_structure": "a calculated one from the Alexandria database"}, "ground_state": {"method": "r²SCAN+U", "program": "dft", "energy_above_hull_meV_per_atom": 8, "band_gap_eV": 0.0, "band_gap_with_spin_orbit_eV": 0.0, "magnetic_order": "ferromagnetic"}, "notes_on_the_results": {"notes": ["By itself the majority spin has a gap of 0.36 eV, and the minority spin one of 3.10.", "The band edges were sought over the whole zone, but the least direct gap wasn't.", "HSE06's state is the lowest that the DFT code found in a search among other orbitals, spin states and valences, in the ground state's cell and magnetic order.", "It lies 4.6 meV per atom below the state that HSE06 reaches without a search, which has no gap.", "Its electrons have less symmetry than the structure, which wasn't relaxed in that state.", "A distortion would probably widen the gap.", "The search can miss a lower state, and doesn't try orders of the charges or orbitals that need a larger cell.", "The gap is from a k-mesh of 75 points, and changes by under 1% on one of 196.", "The remaining notes are on the crystal's structure and ground state.", "The crystal comes out as a metal with its U, which suits insulators: a U favours moments, and an order of charges or orbitals that would open a gap can be missed."]}, "run_times": {"this_property": ["HSE06 single point (18 atoms, 75 k-points, spin-polarised): 50 s on 16 vCPUs (Intel Xeon).", "HSE06 search for a lower state of the electrons (18 atoms, 75 k-points, spin-polarised): 31 min on 16 vCPUs (Intel Xeon).", "HSE06 single point with a search for the band edges (18 atoms, 75 k-points, spin-polarised): 93 s on 16 vCPUs (Intel Xeon).", "HSE06 single point with a search for the band edges, on a denser k-mesh (18 atoms, 196 k-points, spin-polarised): 5.6 min on 16 vCPUs (Intel Xeon).", "Together these used 10 vCPU-hours."]}}